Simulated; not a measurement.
{"formula": "Ba2Cd2O2TeSe", "space_group": "P3m1", "property": "refractive index and optical absorption", "method": {"name": "r²SCAN+rVV10 by independent particles, moved to HSE06's gap, without excitons, local fields, phonons or spin–orbit coupling", "program": "dft", "known_error": "In our tests on 54 crystals with direct gaps over 1.2 eV, it missed the refractive index measured below the gap by 3% on average, while Abbe numbers were about a quarter too high, and absorption near the edge was often only half the measured."}, "notes": ["If p, d or f levels of Te form a band edge, spin–orbit coupling mixes them, which can brighten a weak or forbidden transition, though not one that parity forbids, and can shrink the spread between polarisations.", "The onsets share the error of HSE06's gap. In our tests on 150 semiconductors to which it gave 1 to 4 eV, HSE06 missed the measured gap by 0.3 eV on average, and was up to about 1 eV too narrow in ionic ones.", "The remaining notes are on the crystal's structure and ground state.", "The gap of an oxide of Zn, Cd, In or tetravalent Sn in r²SCAN+rVV10 is often half the real one.", "With spin–orbit coupling a gap in r²SCAN+rVV10 is usually too narrow, so it needn't be nearer the real one than the gap without."], "caution": "Some of these results are doubtful; see the notes after them.", "structure": {"cell": {"a": 4.367, "c": 12.776}, "sites": [["Ba", "1a", 0, 0, 0], ["Ba", "1b", "1/3", "2/3", 0.4806], ["Cd", "1c", "2/3", "1/3", 0.2657], ["Cd", "1c", "2/3", "1/3", 0.7859], ["O", "1c", "2/3", "1/3", 0.4317], ["O", "1c", "2/3", "1/3", 0.9519], ["Te", "1a", 0, 0, 0.6909], ["Se", "1b", "1/3", "2/3", 0.1919]], "relaxed_in": "r²SCAN+rVV10", "starting_structure": "a calculated one from the Open Quantum Materials Database"}, "values": {"refractive_index_at_long_wavelengths": 2.29, "electronic_permittivity": 5.23, "refractive_index_at_589_nm": 2.44, "refractive_index_at_589_nm_by_polarisation": {"across c": 2.5, "along c": 2.3}, "birefringence_at_long_wavelengths": 0.15, "birefringence_at_589_nm": 0.201, "abbe_number": null, "onset_of_direct_absorption_at_1_per_μm_eV": 2.75, "onset_above_band_gap_eV": 0.98, "onset_of_direct_absorption_at_10_per_μm_eV": 3.11, "direct_absorption_at_589_nm_per_μm": 0.32, "efficiency_of_an_ideal_solar_cell_0.5_μm_thick_by_direct_absorption_percent": 10.9}, "ground_state": {"method": "r²SCAN+rVV10", "program": "dft", "energy_above_hull_meV_per_atom": 4, "magnetic_order": "none"}, "notes_on_the_results": {"notes": ["Every transition is moved up by 0.45 eV, which makes the least direct gap 1.77 eV, as in HSE06. That is also its band gap.", "The transition across r²SCAN+rVV10's least direct gap, at Γ, is weak: its Kane energy 2|p|²/m is 0.49 eV, as a mean over polarisations (0.74 across c and 0.00 along c). That is summed over the 2 transitions within about 0.03 eV of the lowest. The first transition at that point whose mean Kane energy is 1 eV or more lies 0.78 eV higher.", "Direct absorption that is under 1 per μm, but can still matter in a thick piece, begins at the least direct gap of 1.77 eV.", "Some polarisation reaches 1 per μm at 2.59 eV, and at 2.78 eV all of them do, a spread of 0.18 eV. By axis, it is first reached at 2.78 eV across c and 2.59 eV along c.", "Up to 9 eV, the mean ε₂, smoothed by 0.1 eV, has peaks of 6.9 at 4.9 eV, 7.9 at 5.6 eV and 8.1 at 6.4 eV.", "Light of 589 nm lies above the direct gap, so the index there is the real part of a complex one, which we haven't tested and which can change fast with the wavelength. The mean index rises by 0.1512 from 656 to 486 nm, for an Abbe number of 9.5, which doesn't count, since the crystal absorbs at or near those wavelengths.", "Sunlight (AM1.5G) offers 20.5 mA/cm² above the band gap of 1.77 eV, of which a film 500 nm thick on a mirror, with no reflection at its front, absorbs 8.2. With only the radiative loss of a perfect absorber with that gap, a film's efficiency would be 10.9%.", "Spin–orbit coupling, which is left out, narrows the least direct gap by 0.30 eV, and may move the onsets by as much. The absorption at 589 nm could then be much stronger. A solar cell's efficiency could be far from this one."]}, "run_times": {"this_property": ["HSE06 single point (8 atoms, 72 k-points): 13 s on 16 vCPUs (AMD EPYC).", "r²SCAN+rVV10 single point with independent-particle optics (8 atoms, 144 k-points, 101 bands, k·p interpolation between the k-points): 91 s on 4 vCPUs (Intel Xeon).", "r²SCAN+rVV10 single point with independent-particle optics (8 atoms, 144 k-points, 1 k-point for the optics, 23 empty bands): 69 s on 4 vCPUs (Intel Xeon).", "Together these used 14 vCPU-minutes."]}}